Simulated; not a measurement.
{"formula": "ZnInAsSe", "space_group": "R3m", "property": "lattice thermal conductivity", "of": {"temperature_K": 300}, "method": {"name": "the phonons' Boltzmann equation with three-phonon, four-phonon and isotope scattering, and wave-like tunnelling between branches, on forces from r²SCAN+rVV10", "program": "The DFT code, phono3py 4.13 and FourPhonon 1.3, with our own scripts for the force constants", "known_error": "In our test of r²SCAN near 300 K on 44 crystals that are bonded in three dimensions, it lay typically 13% above single crystals' measured values and 50% above polycrystals', and one in ten was off by a factor of 2."}, "notes": ["The crystal is taken as perfectly ordered, and any mixing of its elements on one kind of site, as in a solid solution, would usually lower the conductivity, and greatly if their masses differ widely.", "The conductivity is a mean over directions, for the perfect lattice as it is at 0 K, whether or not that survives to this temperature.", "The force constants were fitted to the forces in 150 randomly displaced supercells, with Born charges found by perturbation theory with r²SCAN.", "The strongest bonds set the cubic forces' share, which says little of a loosely held atom.", "The carriers' medians are weighted by the heat that each mode carries, and that of the free path needn't be the product of the other two. These medians follow whichever modes still carry the heat, so more scattering can raise them.", "Branches are counted from the lowest at each wavevector.", "The phonons' mesh has 3,249 wavevectors, and a listed mode's share of the heat is that of all its equivalent wavevectors together. The modes nearest Γ also stand for the longer waves that the mesh misses, so their shares, and those of the lowest frequencies, depend on the mesh. The four-phonon rates are sampled at random, so the lifetime and share of a mode that is scattered mostly that way can be far off.", "Tunnelling between branches is in the conductivity, and is left out of the shares of the heat and of the medians.", "The grains' walls are taken to scatter every phonon. The values by axis within one grain have the bulk crystal's tunnelling.", "Wavevectors q are in the reciprocal axes of the conventional cell."], "caution": "The crystal's structure or ground state is in some doubt; see the notes after the results.", "structure": {"cell": {"a": 4.174, "c": 20.265}, "sites": [["Zn", "3a", 0, 0, 0], ["In", "3a", 0, 0, 0.4972], ["As", "3a", 0, 0, 0.1194], ["Se", "3a", 0, 0, 0.6281]], "relaxed_in": "r²SCAN+rVV10", "starting_structure": "a calculated one from the Alexandria database"}, "values": {"conductivity_W_per_m_K": 10, "conductivity_by_axis_W_per_m_K": {"a": 9.9, "b": 9.9, "c": 11}, "isotopically_pure_conductivity_W_per_m_K": 10, "conductivity_in_100_nm_grains_W_per_m_K": 4.9, "conductivity_by_axis_within_one_100_nm_grain_W_per_m_K": {"a": 5.3, "b": 5.3, "c": 4.2}, "frequency_below_which_heat_is_carried_in_100_nm_grains_cm-1": {"50%": 52, "90%": 117}, "percent_of_heat_by_the_lowest_three_branches_in_100_nm_grains": 66, "lattice_thermal_diffusivity_mm2_per_s": 6.5, "isochoric_heat_capacity_MJ_per_m3_K": 1.55, "heat_carriers": {"median_free_path_nm": 110, "median_speed_km_per_s": 2.1, "median_lifetime_ps": 51, "percent_of_heat_capacity_that_carries_half_the_heat": 1.4}, "frequency_below_which_heat_is_carried_cm-1": {"50%": 39, "90%": 77}, "percent_of_heat_by_frequency_cm-1": {"0 to 20": 12, "20 to 40": 39, "40 to 60": 28, "60 to 80": 12, "80 to 100": 3, "100 to 120": 1, "over 120": 5}, "percent_of_heat_by_branch": {"1": 31, "2": 27, "3": 21, "4": 6, "5": 12, "6": 2, "7 to 12": 1}, "modes_that_carry_the_most_heat": [{"branch": 3, "at": "q = (1/19, 0, 1/3)", "equivalent_wavevectors": 6, "frequency_cm-1": 30, "speed_km_per_s": 4.0, "lifetime_ps": 200, "percent_of_heat": 4.1}, {"branch": 3, "at": "q = (0, 0, 1/3)", "equivalent_wavevectors": 2, "frequency_cm-1": 25, "speed_km_per_s": 4.6, "lifetime_ps": 350, "percent_of_heat": 4.0}, {"branch": 3, "at": "q = (1/19, 0, 0)", "equivalent_wavevectors": 6, "frequency_cm-1": 21, "speed_km_per_s": 4.4, "lifetime_ps": 120, "percent_of_heat": 2.8}, {"branch": 1, "at": "q = (1/19, 0, 0)", "equivalent_wavevectors": 6, "frequency_cm-1": 10, "speed_km_per_s": 2.2, "lifetime_ps": 440, "percent_of_heat": 2.6}, {"branch": 2, "at": "q = (1/19, 0, 0)", "equivalent_wavevectors": 6, "frequency_cm-1": 11, "speed_km_per_s": 2.3, "lifetime_ps": 340, "percent_of_heat": 2.2}, {"branch": 3, "at": "q = (0, 1/19, 1/3)", "equivalent_wavevectors": 6, "frequency_cm-1": 31, "speed_km_per_s": 4.2, "lifetime_ps": 97, "percent_of_heat": 2.0}, {"branch": 3, "at": "q = (1/19, 1/19, 1/3)", "equivalent_wavevectors": 12, "frequency_cm-1": 42, "speed_km_per_s": 4.0, "lifetime_ps": 54, "percent_of_heat": 1.6}, {"branch": 2, "at": "q = (1/19, 1/19, 1/3)", "equivalent_wavevectors": 12, "frequency_cm-1": 23, "speed_km_per_s": 2.4, "lifetime_ps": 140, "percent_of_heat": 1.6}], "heat_capacity_weighted_anharmonic_linewidth_percent_of_frequency": 1.6, "cubic_forces_at_classical_thermal_displacements_percent_of_harmonic": 20, "four_phonon_percent_of_heat_carrying_phonons_scattering": 16, "tunnelling_percent_of_conductivity": 1}, "ground_state": {"method": "r²SCAN+rVV10", "program": "dft", "energy_above_hull_meV_per_atom": 49, "magnetic_order": "none"}, "notes_on_the_results": {"notes": ["The conductivity would be 21% higher without four-phonon scattering, and 2% lower in the relaxation-time approximation.", "Our own correction for the longest sound waves, which phono3py's mesh samples poorly, gives 10% of the conductivity.", "By the fitted force constants, the lowest optical mode at Γ is 46 cm⁻¹, moving the atoms mostly perpendicular to c, with 30% of its kinetic energy on Zn, 28% on In, 27% on Se and 15% on As; and the lowest mode of the waves that double the cell, at q = (0, 0, 3/2), is 34 cm⁻¹, moving the atoms mostly perpendicular to c, with 53% of its kinetic energy on In and 33% on As. Under 40 cm⁻¹ the fit can be off by tens of cm⁻¹, and can hide a weak instability.", "A separate calculation of its harmonic spectrum, by frozen waves, found no imaginary mode at its own wavevectors.", "The remaining notes are on the crystal's structure and ground state.", "At its size, the gap in r²SCAN+rVV10 is typically 20 to 40% too narrow, by our tests, and can be under half the real one."]}, "run_times": {"this_property": ["Drawing of randomly displaced supercells: 1 s on 4 vCPUs (Intel Xeon).", "r²SCAN+rVV10 single point, 139 runs: from 10 s (16 atoms, 2×2×2 k-mesh) to 1.9 min (32 atoms, 12 k-points) on 4 vCPUs, summing to 62 min.", "r²SCAN+rVV10 single point, 15 runs: from 7 s (32 atoms, 2×2×2 k-mesh) to 21 s (32 atoms, 24 k-points) on 16 vCPUs, summing to 2.4 min.", "r²SCAN DFPT permittivity and Born charges with their ground state (4 atoms, 392 k-points, further k-points of its own for the field's response): 55 s on 16 vCPUs (AMD EPYC).", "phono3py and FourPhonon, phonon Boltzmann transport with three-phonon scattering and randomly sampled four-phonon processes, after a fit of force constants to given forces (4 atoms, 3,249 three-phonon q-points): 2.1 min on 16 vCPUs (Intel Xeon).", "Together these used 5.6 vCPU-hours."]}}